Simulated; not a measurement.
{"formula": "Fr2UBr6", "space_group": "Fm-3m", "property": "electric field gradients and quadrupole couplings", "method": {"name": "r²SCAN+U (U = 1 eV on uranium)", "program": "dft", "known_error": "In our tests on 74 crystals, none a known magnet or with a U, 83 quadrupole couplings lay typically 10% from the measured ones, but small ones can be far off, and in four salts with nearly degenerate d orbitals Fe's Mössbauer splittings were mostly 1.6 to 3 times too large."}, "notes": ["The gradients are for atoms at rest. Vzz is the tensor's principal value of largest size. A coupling is the size of eQVzz/h, for the isotope's tabulated quadrupole moment Q (Stone, IAEA, INDC(NDS)-0833, 2021).", "Spin–orbit coupling is left out, which can move the gradients at and beside U. In our tests it moved some heavy elements' by next to nothing, and Bi's in Bi₂Se₃ by over half.", "We haven't compared a gradient at Fr with measurement, so the known error doesn't cover it.", "The gradients are those of the magnetic state, whose order, uneven filling of the orbitals or slight distortion can give a site a gradient or an asymmetry that the structure's symmetry forbids. Where it makes a site's atoms differ, the largest is given. An NQR line leaves out the hyperfine field of that order, which would split it.", "The remaining notes are on the crystal's structure and ground state.", "Nearly all the compounds of Fr from which the hull is built are copies of like elements' compounds, so a missing competing phase is likelier than usual.", "The ground state's moments on uranium are the spins alone, without the orbital moments that spin–orbit coupling brings. The real moments on uranium, and their order, may be quite different, or they may vanish.", "In our tests on UO₂, CeO₂ and CeF₃, the gap in r²SCAN+U was about 1 to 3 eV too narrow (against the measured gaps in Chen and Kaltsoyannis, J. Phys. Chem. C 126, 11426, 2022; Lukens et al., Chemical Science, 2023; and Itoh et al., Journal of Luminescence, 2009).", "With spin–orbit coupling a gap in r²SCAN+U is usually too narrow, so it needn't be nearer the real one than the gap without.", "r²SCAN+U can choose the wrong magnetic order, or give one to a crystal that really has none."], "caution": "The crystal's structure or ground state is in some doubt; see the notes after the results.", "structure": {"cell": {"a": 11.332}, "sites": [["Fr", "8c", 0.25, 0.25, 0.25], ["U", "4a", 0, 0, 0], ["Br", "24e", 0.2462, 0, 0]], "relaxed_in": "r²SCAN+U (U = 1 eV on uranium)", "starting_structure": "a guess, made by putting other elements into another crystal's structure, with its cell estimated from like compounds, by learned potentials and a fit to DFT's volumes"}, "values": {"sites": {"Fr": {"Vzz_1e21_V_per_m2": 0.31, "asymmetry": 0.0}, "U": {"Vzz_1e21_V_per_m2": null}, "Br": {"Vzz_1e21_V_per_m2": 6.04, "asymmetry": 0.04, "Vzz_axis": "towards a neighbouring U", "isotope": "79Br", "quadrupole_coupling_size_MHz": 45.1, "highest_NQR_line_MHz": 22.6}}}, "ground_state": {"method": "r²SCAN+U", "program": "dft", "energy_above_hull_meV_per_atom": 0, "magnetic_order": "ferromagnetic", "kind_of_order_is_decided_in_this_method": false}, "notes_on_the_results": {"notes": ["In 10²¹ V/m², Vzz comes out as +6.77 (asymmetry 0.00) at U. That isn't given as a value, since the f shell may be partly filled, and this calculation can't be relied on for which of its orbitals are filled.", "Among the atoms of Br, Vzz lies along 3 different directions.", "By Löwdin's projections, Br's p orbital along the axis of Vzz holds 1.73 electrons, and the two across it 1.85 each on average. These counts move charge from anions to cations, so they compare only between sites with like neighbours, and to about 0.03 electron. In our tests an imbalance of under 0.2 electron followed the gradient poorly.", "The remaining notes are on the crystal's structure and ground state.", "The magnetic order is undecided, since the lowest states are too close to rank with confidence. The spins lie 8.0 Å or more apart and hardly couple, so they would be paramagnetic at all but the lowest temperatures.", "The gap depends on the order: in r²SCAN+U and on the same k-points, another state, with opposed spins and no net moment, has a gap that is 0.09 eV wider.", "An order of the f orbitals strains the crystal by up to 0.3%, which is averaged out in the structure that is given.", "The electrons with a U may settle in several states, and this is the lowest that a search found in this cell."]}, "run_times": {"this_property": ["r²SCAN+U single point with electric field gradients (9 atoms, 128 k-points, spin-polarised): 71 s on 4 vCPUs (Intel Xeon).", "r²SCAN+U single point (9 atoms, 128 k-points, spin-polarised): 1.7 min on 4 vCPUs (Intel Xeon).", "Together these used 12 vCPU-minutes."]}}